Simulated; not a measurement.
{"formula": "Eu(NH3)2(BH4)2", "space_group": "Pbcn", "property": "band gap", "method": {"name": "HSE06, without phonons or spin–orbit coupling", "program": "our DFT code", "known_error": "In our tests on three rock-salt chalcogenides of divalent europium, HSE06's gap was 1 to 1.5 eV narrower than the measured one, and we have no test on its other compounds."}, "notes": ["With divalent europium this gap depends on the code: VASP's is usually about 0.3 eV narrower than our DFT code's.", "HSE06 with spin–orbit coupling isn't set up here for magnets.", "The remaining notes are on the crystal's structure and ground state.", "r²SCAN can make the volume of a compound of divalent Eu 5% too small.", "r²SCAN puts europium's filled 4f states too high, so the real gap may be much wider than r²SCAN's.", "r²SCAN+rVV10 can choose the wrong magnetic order, or give one to a crystal that really has none."], "caution": "The crystal's structure or ground state is in some doubt; see the notes after the results.", "values": {"band_gap_eV": 3.43, "gap_type": "direct", "valence_top_at": "Γ", "conduction_bottom_at": "Γ", "least_direct_gap_eV": 3.43, "band_gap_with_spin_orbit_eV": null}, "structure": {"cell": {"a": 6.536, "b": 8.233, "c": 12.366}, "sites": [["N", "8d", 0.2555, 0.2432, 0.0823], ["H", "8d", 0.0941, 0.45, 0.3913], ["H", "8d", 0.1114, 0.0199, 0.394], ["H", "8d", 0.1052, 0.2955, 0.609], ["H", "8d", 0.1715, 0.3314, 0.8368], ["H", "8d", 0.2207, 0.1707, 0.0183], ["H", "8d", 0.2207, 0.1452, 0.5496], ["H", "8d", 0.2432, 0.0249, 0.7522], ["Eu", "4c", 0, 0.2409, 0.25], ["B", "8d", 0.2262, 0.4734, 0.8442]], "relaxed_in": "r²SCAN+rVV10", "starting_structure": "a guess, made by putting other elements into another crystal's structure, and relaxing or resizing it with learned potentials"}, "ground_state": {"method": "r²SCAN+rVV10", "program": "our DFT code", "energy_above_hull_meV_per_atom": 0, "band_gap_eV": 1.31, "magnetic_order": "ferromagnetic", "kind_of_order_is_decided_in_this_method": false}, "notes_on_the_results": {"notes": ["Both edges belong to the majority spin.", "The remaining notes are on the crystal's structure and ground state.", "The magnetic order is undecided, since the lowest states are too close to rank with confidence."]}, "run_times": {"this_property": ["Our DFT code, HSE06 single point with band energies (76 atoms, 18 k-points, bands at 6 k-points, spin-polarised): 41 s on 32 vCPUs (AMD EPYC)."]}}